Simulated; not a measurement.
{"step": "COOH* → CO* + OH*", "face": "tetragonal MoSi₂(112)", "about": "Part of a network of reactions for the thermal atomic layer deposition of MoSi2 on itself. The slab was cut from the crystal at rev-vdW-DF2's lattice (a = 3.215, c = 7.867 Å), and is 8.3 Å thick, with its lowest 57% of atoms held and Si outermost. In rev-vdW-DF2 it had the lowest surface energy of 19 endings of 9 low-index faces that aren't polar, each in its smallest cell, at chemical potentials midway between those of the film's equilibria with its two neighbouring solids. In rev-vdW-DF2's tests of this slab with Cl, CO and an adatom, a finer k-mesh than the energies' moved an energy of adsorption by up to 0.02 eV (1.8%), a wider cell (where the site was the same) by 0.03 eV (2.3%), and more held layers by 0.09 eV (7.4%), where the percentages are of those energies' mean size. Its outer atoms shift off their symmetric places, in patterns that lie within 0.02 eV a cell of one another. The film is taken to be this form of the crystal, though it may grow in another, or be amorphous.", "method": "Plane-wave PAW DFT in our DFT code. rev-vdW-DF2 made the structures and vibrations, from starts that learned potentials proposed, and r²SCAN+rVV10, optB88-vdW and RPBE are single points on those structures. optB88-vdW is close kin to rev-vdW-DF2, so their agreement shows little, and RPBE has no dispersion, so it binds large fragments too weakly. A star marks what is adsorbed. Each fragment is alone in its cell on a clean face, where a film that grows is crowded and rough. Energies are electronic, with no zero-point energy unless they say so. The slab is Mo24Si60, with its lowest 48 atoms held, in a cell of 1.24 nm² by 25 Å, with a dipole correction. Its k-mesh is 2×2 shifted for structures and 3×3 for energies, which are extrapolated from a Gaussian smearing of 0.2 eV. Each energy had a search for lower electronic states. rev-vdW-DF2's also tested for a magnet, and the other methods have spin only where it found one. Wavenumbers are with the slab held still, so by the reduced mass the stretch of a bond to one of its atoms is too low, by up to about half where that atom is much the lighter. Reactants and products are each at their lowest found, and apart, from runs that aren't among those timed here. Atoms count as bonded within 1.22 times the sum of their covalent radii plus 0.1 Å, and hollows of different stacking aren't told apart.", "search": "The learned potential PET-MAD began 18 scans and 40 guesses with the bonds half made, and refined the lowest, which it also tried at 24 other places. Another learned potential climbed from 32 copies of the lowest tops. DFT tried 4 of the lowest paths, and a lower one may exist. Moves between sites and conformers are taken to be faster than the step. One calculator jumped between all these structures, which is the likely cause of any warning on its trajectory's energy.", "known_errors": ["Against 15 barriers of small molecules on Ru, Rh, Ir and NiAl, derived from measurements (three are those of functionals that match molecular beams, one of them RPBE), the mean absolute error was 0.41 eV (46% of the mean size) in rev-vdW-DF2, 0.50 (55%) in r²SCAN+rVV10, 0.35 (39%) in optB88-vdW and 0.16 (18%) in RPBE. On average rev-vdW-DF2 put the 7 from the gas 0.56 eV (77%) too low, the 5 splittings on the surface 0.29 eV (31%) too low and the 3 recombinations 0.28 eV (22%) too high. In rev-vdW-DF2, 29 differences between them of over 0.2 eV (0.87 on average) were 58% off, and 86% had the right sign. So rev-vdW-DF2 missed our pass mark (0.2 eV and 25%, with differences under 50% off and 85% right in sign). RPBE met it. Trends between faces are barely tested. No measured case had a halogen, a precursor or a large ligand, or was on Mo or a silicide.", "A random 162 steps were searched again on PET-MAD alone, about three times as hard and from another seed. In rev-vdW-DF2 its top was over 0.1 eV lower (about 14% of a typical barrier) in 24, and that much higher in 11. Only 10 of the lower ones were converged saddles that lead to the products, and those were at most 0.5 eV lower.", "As a test of the program alone, VASP made r²SCAN+rVV10 single points on the same structures for 1099 steps of smaller fragments without spin. Its barriers differed from our DFT code's by a mean 0.004 eV (0.6% of their mean size), and by at most 0.03."], "outcome": "The top is a saddle that was converged on DFT's forces, with a negative curvature along its mode. DFT relaxations from its two sides gave the structures before and after it. Those could stop at 0.05 eV/Å, so either may be a shelf and no true minimum.", "top_above_the_reactants_eV": {"rev-vdW-DF2": 0.69, "r²SCAN+rVV10": 0.82, "optB88-vdW": 0.62, "RPBE": 0.49, "range": "0.33 eV, 50% of their mean size (0.20 eV without RPBE)"}, "reaction_energy_eV": {"rev-vdW-DF2": -0.8, "r²SCAN+rVV10": -0.73, "optB88-vdW": -0.89, "RPBE": -0.95, "range": "0.22 eV, 26% of their mean size (0.16 eV without RPBE)", "signs": "agree"}, "rates": {"about": "By transition-state theory, at kT/h over the highest in free energy of the top and the two sides, with no tunnelling, diffusion or count of equivalent paths. Where two fragments meet, a constant is per site, and is to be multiplied by both coverages. The adsorbate's atoms vibrate harmonically on a rigid slab, with imaginary modes and those under 50 cm⁻¹ raised to that, which understates the entropy of what is loosely bound.", "°C": [200, 300, 400], "forward": {"rev-vdW-DF2_zero_point_change_to_the_top_eV": -0.06, "rev-vdW-DF2_prefactor_over_the_top_at_300_°C_per_s": "4.7e+13", "log10_rate_constant_per_s": {"rev-vdW-DF2": [6.8, 8.1, 9.0], "r²SCAN+rVV10": [5.5, 7.0, 8.1], "optB88-vdW": [7.6, 8.8, 9.6], "RPBE": [9.0, 9.9, 10.6], "range": [3.5, 2.9, 2.5], "range_without_RPBE": [2.1, 1.8, 1.5]}}, "backward": {"rev-vdW-DF2_zero_point_change_to_the_top_eV": -0.01, "rev-vdW-DF2_prefactor_over_the_top_at_300_°C_per_s": "2.9e+12", "log10_rate_constant_per_s": {"rev-vdW-DF2": [-3.3, -0.6, 1.4], "r²SCAN+rVV10": [-3.9, -1.0, 1.0], "optB88-vdW": [-3.5, -0.7, 1.2], "RPBE": [-2.7, -0.1, 1.8], "range": [1.2, 0.9, 0.8], "range_without_RPBE": [0.6, 0.4, 0.4]}}}, "in_rev-vdW-DF2": {"apart": {"COOH*": "O to 1 Si; C to 1 Mo and 1 Si", "CO*": "C to 1 Mo", "OH*": "O to 1 Si"}, "along_the_path": {"before": {"eV_against_the_top_on_the_structures_mesh": -0.68, "parting_C2–O3_Å": 1.36, "bonded": "C to 1 Si"}, "top": {"eV_against_the_top_on_the_structures_mesh": 0.0, "parting_C2–O3_Å": 1.67, "bonded": "C to 1 Si; O to 1 Si"}, "after": {"eV_against_the_top_on_the_structures_mesh": -0.63, "parting_C2–O3_Å": 3.34, "bonded": "C to 1 Si; O to 1 Si"}}, "at_the_top": {"bonds_to_the_slab_Å": {"C2–Si(s)": [1.96], "O3–Si(s)": [1.96]}, "own_bonds_Å": {"O1–C2": 1.18, "C2–O3": 1.67, "O3–H4": 0.98}, "bader_charge_e": -0.88, "bader_charges_e": {"O1": -1.1, "C2": 0.78, "O3": -1.12, "H4": 0.56}, "work_function_eV": {"clean": 4.58, "with_it": 4.55}, "largest_move_of_a_slab_atom_Å": 0.31, "wavenumbers_cm-1": "239i 49 114 164 269 309 412 480 665 961 1856 3535", "structure_Å": "O1 0.00 0.00 2.99; C2 -0.34 -0.06 1.87; O3 -1.96 0.26 1.61; H4 -2.27 0.94 2.25; Si(s) 0.32 -0.31 0.04; Si(s) -2.22 0.50 -0.32"}}, "run_times": ["a search for a fragment's poses with the learned potential PET-MAD (88 atoms): 916 s on 16 vCPUs (AMD EPYC).", "a search for a step's saddles with the learned potential PET-MAD (88 atoms): 1,250 s on 16 vCPUs (AMD EPYC).", "rev-vdW-DF2 search for a saddle and its ends in our DFT code, with the learned potential PET-MAD choosing the steps, 2 runs (88 atoms): 588 to 1,276 s each on 16 vCPUs (AMD EPYC).", "rev-vdW-DF2 relaxation of a slab in our DFT code (84 atoms): 23 s on 16 vCPUs (AMD EPYC).", "rev-vdW-DF2 single point on a slab in our DFT code, with a search for lower electronic states, 3 runs (84 to 88 atoms): 16 to 286 s each on 16 vCPUs (AMD EPYC).", "r²SCAN+rVV10 single point on a slab in our DFT code, with a search for lower electronic states, 2 runs (84 to 88 atoms): 92 to 180 s each on 16 vCPUs (AMD EPYC).", "optB88-vdW single point on a slab in our DFT code, with a search for lower electronic states, 2 runs (84 to 88 atoms): 29 to 56 s each on 16 vCPUs (AMD EPYC).", "RPBE single point on a slab in our DFT code, with a search for lower electronic states, 2 runs (84 to 88 atoms): 41 to 45 s each on 16 vCPUs (AMD EPYC).", "searches for saddles and their ends with a learned potential, and not DFT (88 atoms): 20 s on one shared H100.", "rev-vdW-DF2 force constants of an adsorbate by finite differences in our DFT code (88 atoms): 390 s on 16 vCPUs (AMD EPYC)."]}